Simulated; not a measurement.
{"formula": "Rb2HgO", "space_group": "Cm", "property": "band gap", "method": {"name": "HSE06, without phonons or spin–orbit coupling, but for the values that name the coupling", "program": "dft", "known_error": "In our tests on 150 semiconductors to which it gave 1 to 4 eV, HSE06 missed the measured gap by 0.3 eV on average, and was up to about 1 eV too narrow in ionic ones."}, "notes": ["HSE06's band edges were sought on its k-mesh, at points where the ground state's bands lie at or near their edges, and where its own levels pointed to a narrower gap. So a place that symmetry doesn't fix is usually taken from those bands, and is only rough.", "The change that spin–orbit coupling makes to the gap is from HSE06 made self-consistent with it.", "Coordinates of k are in the reciprocal axes of the conventional cell."], "structure": {"cell": {"a": 9.682, "b": 3.952, "c": 6.766, "beta": 104.75}, "sites": [["Rb", "2a", 0, 0, 0], ["Rb", "2a", 0.3129, 0, 0.3317], ["Hg", "2a", 0.6507, 0, 0.6277], ["O", "2a", 0.6019, 0, 0.2837]], "relaxed_in": "r²SCAN+rVV10", "starting_structure": "a calculated one from the Alexandria database"}, "values": {"band_gap_eV": 1.47, "gap_type": "indirect", "valence_top_at": "near k = (0.09, 0.55, −0.5)", "conduction_bottom_at": "zone-boundary point k = (1, 0, 0)", "least_direct_gap_eV": 1.78, "least_direct_gap_at": "zone-boundary point k = (0.5, 0.5, −0.5)", "band_gap_with_spin_orbit_eV": 1.48, "least_direct_gap_with_spin_orbit_eV": 1.79}, "ground_state": {"method": "r²SCAN+rVV10", "program": "dft", "energy_above_hull_meV_per_atom": 75, "band_gap_eV": 1.02, "band_gap_with_spin_orbit_eV": 1.02, "magnetic_order": "none"}, "run_times": {"this_property": ["HSE06 single point with band energies, 2 runs (4 atoms): 11 s (30 k-points, bands at 4 k-points) and 21 s (147 k-points, bands at 6 k-points) on 16 vCPUs (Intel Xeon).", "HSE06+SOC single point with band energies (4 atoms, 30 k-points, bands at 4 k-points): 2.2 min on 16 vCPUs (Intel Xeon).", "Together these used 44 vCPU-minutes."]}}